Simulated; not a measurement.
{"property": "capture of carriers at a defect's level", "host": "bixbyite In₂O₃", "formula": "In2O3", "space_group": "Ia-3", "defect": "an interstitial O next to an interstitial O", "symbol": "O_i–O_i", "level": "(-1/-2)", "series": ["Capture at the levels of O_i–O_i in bixbyite In₂O₃", "Capture at the (-1/-2) level of O_i in bixbyite In₂O₃, alone and with a neighbouring defect"], "method": "Every value is calculated by DFT, and not measured, in our plane-wave PAW DFT code. Each is under its method's name: the screened hybrid HSE06; DD-r²SCAN, which is r²SCAN with a share of 1/ε∞ = 0.232 of unscreened exact exchange; the middle-range hybrid HISS; or plain r²SCAN, whose gap is too narrow. The cell has 160 sites, on r²SCAN's lattice, with one mean-value k-point and smooth cutoffs centred on 510 eV (HSE06 and HISS) and 540 eV (DD-r²SCAN and r²SCAN). Each charge's start came from a search of many sites, shapes and spins in r²SCAN and HSE06, on an earlier build. HSE06 relaxed those starts. To find two states that a downhill path joins, one charge's structure is then given the other charge and relaxed. Each method relaxed both states at those spins, and followed each along the line through the minima, with closed shells kept unpolarised. Lower electronic states were searched for at both minima's structures, and not at the other points. The points take a looser SCF tolerance than the default, which moved a test's energy by under 0.2 meV. Where the carrier leaves its orbital on the defect, the difference of the two curves is extended as a straight line. Levels have Kumagai and Oba's correction (Phys. Rev. B 89, 195205), and count from that method's own band edges. The ions beyond the cell are added, as a second vibration that a point charge displaces, to the relaxation energies, Huang–Rhys factors, light, barriers and cross-sections. Cross-sections follow Alkauskas, Yan and Van de Walle (Phys. Rev. B 90, 075202), on each method's anharmonic curves. All take HSE06's electron–phonon coupling with the bands within 26 meV of the edge, uncorrected for the cell's charge, and a point charge's Sommerfeld factor at HSE06's harmonic mean mass. That analysis is by our own code. There is no spin–orbit coupling, dispersion term, vibrational entropy or narrowing of the gap by vibrations.", "lab_check": {"result": "This kind missed most of the marks that were set before it was compared with measurements. Only its levels passed. The figures are HSE06's, mostly for Si, Ge and GaN, and no gate oxide or silicon nitride was checked.", "levels": "Passed in HSE06 and DD-r²SCAN, and missed in the other two. 55 of 57 were found, and missed by 0.13 eV on average (10% of the gap), and by up to 0.67. DD-r²SCAN's missed by 0.13, HISS's by 0.18 and r²SCAN's by 0.28. Differences within a host missed by 0.14 eV, which is 90% of their mean size, though those over 0.2 eV had the right sign in 93% of pairs. The only three in oxides (Ga₂O₃ and ZnO) were all about 0.4 eV too shallow (34 to 71% of their depth). HSE06's gaps of GaN and AlN are 8% too narrow, and the other hybrids' 5 to 16% too wide. Oxides' gaps may be further off.", "relaxation_energies": "Missed. 20 were too large by 0.17 eV on average (53% of the measured mean), as an offset and not a factor, and the other hybrids' were larger still. In GaN about 0.07 eV of that comes from how the measured ones are defined. Changes within a host were good to 28%, and those over 0.1 eV had the right sign in 96% of pairs. Ten phonon energies were 37% too low, largely as they leave out the ions beyond the cell.", "light": "Missed. All 16 energies were too low, by 0.45 eV on average (17%; DD-r²SCAN's missed by 12% and HISS's by 11%) and by up to 1.3 in ZnO, though changes over 0.2 eV within a host all had the right sign. Ten widths in GaN were within 11% on average, but their order was unreliable.", "cross_sections": "Missed badly. 30 of 44 got a value. The 16 that release under three times their relaxation energy were off by a median factor of 10, and by up to 10⁵. The other 14 were off by a median factor of about 6,000, and by up to 10¹⁰ or more, nearly all too low, as were all 7 at attractive centres.", "barriers": "Missed. The cross-sections' own had a value for only 11, which missed by 0.02 eV on average, or as much as their size. Of the 16 classical barriers on the curves, 8 were under 0.1 eV, and the rest were 0.12 to 2.3 eV. So a high barrier or a small cross-section here doesn't show that the real capture is slow."}, "known_error": "A random sample, of 69 levels of 25 defects, was repeated in HSE06 in a cell about twice as large, at one k-point. In gaps over 2 eV the levels moved by 0.3% of the gap on average, the relaxation energies by 1.5% of their mean and the barriers by 5% of theirs. In narrower gaps those were 1.3%, 7% and 27%, the last mostly in a few cases. Cross-sections typically moved under twofold, but at worst by over 10⁵ (in Ge). By the later, fuller set of those repeats, about one in nine distances between the minima, and one in seven Huang–Rhys factors, moved by 10% or more. Searching 26 crossings in all coordinates changed their barriers by about 20% of their mean, and lowered 5 by over 0.1 eV. In a small cell, VASP's HSE06 repeated 172 sums of the two relaxation energies to 0.3% of their mean in the wider gaps, and to 0.5% in the narrower. In one more it ended in another electronic state, and was 55% higher. A barrier that rests on an extended curve is rough. Searching 61 defects again, with three times the random moves, found a lower state at 7 of their 183 stable charges (4%).", "definitions": "Q is the mass-weighted distance along the straight line from the higher charge's minimum (x = 0) to the lower's (x = 1). A charge's relaxation energy is its energy at the other's structure above its own minimum. Its phonon energy is from the cell's curvature along Q about that minimum, and its Huang–Rhys factor counts the phonons in its relaxation. A barrier on the curves is the least classical energy at which the two states meet, with the carrier at its band's edge. Tunnelling or a crossing off the line can make a real activation energy far lower, and a repulsive centre's field adds to it. Marcus's is (released − λ)²/4λ, for the mean relaxation energy λ, where the two are within twofold. A capture is inverted if it releases more than the final charge's relaxation energy. Light's energies are vertical ones, between the level and that band's edge. They're given where they lie in the gap and both charges keep the carrier on the defect, and don't show that it glows. A width is at half height, for a Gaussian. It takes one vibration along the line for all those in the cell, and so is narrower than they would give wherever soft and stiff ones both take part. A cross-section is for direct capture by many phonons alone, into one final structure, and is the coefficient over √(3kT/m), with the density-of-states mass. It leaves out capture through excited or hydrogen-like states, other vibrations, Auger capture and light, so a real one can be far larger. The carrier is taken to be in its band, though many oxides trap holes by themselves. A host's atom between the sites, with an empty site beside it, has sometimes just swung aside by about 1 Å, with its bonds whole. A small v is a vacancy.", "notes_with_values_in_HSE06_unless_they_name_another_method": ["In this host HSE06 traps a hole with no defect, about 0.12 eV from its band's edge. So a defect binds one only by as much as its level is deeper than that.", "Some of these results are doubtful; see the notes after them."], "band_gap_eV": {"HSE06": 2.6, "DD-r²SCAN": 3.52, "HISS": 3.55, "r²SCAN": 1.67}, "level_above_valence_band_eV": {"HSE06": 1.95, "DD-r²SCAN": 2.47, "HISS": 2.36, "r²SCAN": 1.36}, "distance_between_the_minima_u½Å": {"HSE06": 3.47, "DD-r²SCAN": 3.51, "HISS": 3.67, "r²SCAN": 3.08}, "longest_move_of_an_atom_Å": {"HSE06": 0.25, "DD-r²SCAN": 0.23, "HISS": 0.24, "r²SCAN": 0.2}, "part_of_each_relaxation_energy_from_ions_beyond_the_cell_eV": 0.22, "states": [{"charge": -1, "net_spin_μB": 1, "structure_in_HSE06": "One O lies between the sites, with 4 In at 2.14 to 2.45 Å and 6 O at 2.21 to 2.70 Å. One O lies 0.97 Å from a 4-fold site of O, with 1 O at 1.46 Å and 2 In at 2.09 to 2.14 Å. Those two atoms are 4.85 Å apart. Of the host's other atoms, these have drawn apart: In–O from 2.21 to 2.96 Å.", "relaxation_energy_eV": {"HSE06": 1.05, "DD-r²SCAN": 1.19, "HISS": 1.31, "r²SCAN": 0.72}, "phonon_energy_meV": {"HSE06": 26, "DD-r²SCAN": 27, "HISS": 27, "r²SCAN": 25}, "Huang_Rhys_factor": {"HSE06": 35.0, "DD-r²SCAN": 39.0, "HISS": 43.0, "r²SCAN": 23.0}}, {"charge": -2, "net_spin_μB": 0, "structure_in_HSE06": "One O lies between the sites, with 4 In at 2.13 to 2.16 Å and 6 O at 2.55 to 2.63 Å. One O lies 0.98 Å from a 4-fold site of O, with 1 O at 1.46 Å and 2 In at 2.09 to 2.14 Å. Those two atoms are 4.74 Å apart. Of the host's other atoms, these have drawn apart: In–O from 2.21 to 2.95 Å.", "relaxation_energy_eV": {"HSE06": 1.47, "DD-r²SCAN": 1.55, "HISS": 1.68, "r²SCAN": 1.15}, "phonon_energy_meV": {"HSE06": 31, "DD-r²SCAN": 32, "HISS": 32, "r²SCAN": 30}, "Huang_Rhys_factor": {"HSE06": 44.0, "DD-r²SCAN": 45.0, "HISS": 49.0, "r²SCAN": 34.0}}], "electron_capture": {"reaction": "O_i–O_i(-1) + e⁻ → O_i–O_i(-2)", "centre": "repulsive", "energy_released_eV": {"HSE06": 0.65, "DD-r²SCAN": 1.05, "HISS": 1.18, "r²SCAN": 0.31}, "barrier_on_the_curves_eV": {"DD-r²SCAN": 0.04, "HISS": 0.03}, "Marcus's_barrier_eV": {"HSE06": 0.07, "DD-r²SCAN": 0.02, "HISS": 0.02, "r²SCAN": 0.11}, "absorbed_light_that_frees_the_carrier_eV": {"HSE06": 1.71, "DD-r²SCAN": 2.24, "HISS": 2.49, "r²SCAN": 1.02}, "direct_multiphonon_cross_section_at_300_K_cm²": {"HSE06": 6.9e-19, "DD-r²SCAN": 8.8e-18, "HISS": 1.1e-17, "r²SCAN": 1.4e-19}, "its_range_among_the_hybrids_in_decades": 1.2, "in_HSE06": {"coupling_eV_per_u½Å": 0.0097, "coupling_taken_at": "O_i–O_i(-2)", "Sommerfeld_factor_at_300_K": 0.035, "coefficient_at_300_K_cm³_per_s": 1.7e-11, "cross_section_cm²": {"150 K": 3.9e-20, "450 K": 2.3e-18}, "its_activation_energy_near_300_K_eV": 0.09}}, "hole_capture": {"reaction": "O_i–O_i(-2) + h⁺ → O_i–O_i(-1)", "centre": "attractive", "energy_released_eV": {"HSE06": 1.95, "DD-r²SCAN": 2.47, "HISS": 2.36, "r²SCAN": 1.36}, "barrier_rests_on_an_extended_curve_in": "HSE06, DD-r²SCAN, HISS and r²SCAN", "barrier_on_the_curves_eV": {"HSE06": "0.2 to 0.3, by where the extension begins", "r²SCAN": "0.2 to 0.3, by where the extension begins"}, "Marcus's_barrier_eV": {"HSE06": 0.09, "DD-r²SCAN": 0.22, "HISS": 0.13, "r²SCAN": 0.05}, "emitted_light_eV": {"HSE06": 0.9, "DD-r²SCAN": 1.28, "HISS": 1.06, "r²SCAN": 0.65}, "its_width_at_0_K_eV": {"HSE06": 0.39, "DD-r²SCAN": 0.43, "HISS": 0.45, "r²SCAN": 0.34}, "doubts_on_the_cross_section": "An attractive centre often captures much faster through its hydrogen-like states.", "direct_multiphonon_cross_section_at_300_K_cm²": {"DD-r²SCAN": 9.9e-19, "HISS": 9.4e-17}, "its_range_among_the_hybrids_in_decades": 2.0, "in_HSE06": {"coupling_eV_per_u½Å": 0.0079, "coupling_taken_at": "O_i–O_i(-1)", "Sommerfeld_factor_at_300_K": 65.0}}, "agreement_between_methods": {"the_level_lies": {"in the gap's upper half": "HSE06, DD-r²SCAN, HISS and r²SCAN"}, "the_lower_barrier_on_the_curves_is": {"the electron's": "DD-r²SCAN and HISS"}, "the_electron's_capture_is": {"not inverted": "HSE06, DD-r²SCAN, HISS and r²SCAN"}, "the_hole's_capture_is": {"inverted": "HSE06, DD-r²SCAN, HISS and r²SCAN"}, "range_of_λ_among_the_hybrids_as_percent_of_its_mean": 17}, "atoms_in_HSE06": {"orbital_that_takes_the_carrier": "By Löwdin's projections at x = 0.5 and one k-point, which can make like atoms differ, it has 51% on O1 (mostly p), 24% on O4 (mostly p) and 6% on O9 (mostly p), and 2% on the half of the atoms that is furthest from the defect.", "bonds_and_near_distances_that_change_most_Å_from_-1_to_-2": ["O1–O4 2.21 → 2.55", "In6–O1 2.446 → 2.151", "In5–O1 2.310 → 2.156", "In3–O11 2.216 → 2.353", "In4–O10 2.277 → 2.405", "In6–O12 2.277 → 2.384", "In3–O4 2.471 → 2.373"], "columns": "atom | place at x = 0, in Å from the defect's middle | move to x = 1, in Å | moments at x = 0 and 1, in μB | Bader charges likewise", "nearest_atoms": ["O1 | -1.88 1.53 -0.07 | -0.05 -0.25 -0.01 | 0.60 0.00 | -0.94 -1.30", "O2 | 1.88 -1.53 0.07 | 0.01 0.00 0.00 | 0.00 0.00 | -0.72 -0.73", "O3 | 0.59 -1.64 0.74 | 0.01 -0.01 0.00 | 0.00 0.00 | -0.74 -0.74", "In1 | 1.87 -0.02 -1.36 | -0.01 0.01 0.00 | 0.00 0.00 | 1.98 1.98", "In2 | 2.16 -3.18 1.41 | 0.00 0.00 0.00 | 0.00 0.00 | 2.02 2.01", "In3 | -3.03 2.64 1.35 | 0.11 -0.02 -0.12 | 0.00 0.00 | 2.00 2.00", "In4 | -0.50 2.30 -1.56 | -0.10 -0.03 0.11 | 0.00 0.00 | 2.01 2.00", "O4 | -1.27 3.66 -0.05 | -0.01 0.10 0.00 | 0.28 0.00 | -1.17 -1.31", "In5 | -0.66 0.08 1.24 | -0.05 -0.03 -0.05 | 0.00 0.00 | 2.00 2.00", "In6 | -3.35 -0.09 -1.16 | 0.07 0.04 0.07 | 0.01 0.00 | 1.99 2.00", "O5 | -4.33 1.15 0.47 | -0.07 0.07 0.06 | 0.02 0.00 | -1.30 -1.31", "O6 | -1.86 0.68 -2.51 | -0.02 -0.02 -0.06 | 0.01 0.00 | -1.30 -1.31", "O7 | 0.70 1.24 -0.07 | 0.01 0.01 0.02 | 0.00 0.00 | -1.31 -1.32", "O8 | -1.98 1.19 2.53 | 0.01 0.01 0.01 | 0.00 0.00 | -1.31 -1.31", "O9 | -1.87 -1.17 -0.10 | 0.00 -0.18 -0.04 | 0.04 0.00 | -1.29 -1.31", "O10 | 0.89 3.92 -2.33 | 0.00 0.01 0.01 | 0.00 0.00 | -1.31 -1.31", "O11 | -4.57 3.46 2.71 | 0.02 0.00 -0.01 | 0.00 0.00 | -1.31 -1.31", "O12 | -4.13 -1.52 -2.75 | 0.00 -0.01 0.00 | 0.00 0.00 | -1.32 -1.31"]}, "curves_in_HSE06": {"columns": "x | Q in u½Å | the cell's energy in eV above its own minimum, of O_i–O_i(-1) | of O_i–O_i(-2). Brackets mark a point that the curve leaves out, as one charge's electrons are changing their state there or before it, and a dash one that wasn't obtained.", "points": ["-1.48 | -5.12 | 1.990 | –", "-1.11 | -3.85 | 1.417 | –", "-0.75 | -2.62 | 0.622 | (3.026)", "-0.39 | -1.35 | 0.156 | (2.231)", "0.00 | 0.00 | 0.000 | 1.251", "0.25 | 0.87 | 0.059 | 0.718", "0.50 | 1.74 | 0.227 | 0.326", "0.75 | 2.60 | 0.492 | 0.083", "1.00 | 3.47 | 0.833 | 0.000", "1.33 | 4.61 | (1.250) | 0.152", "1.64 | 5.71 | – | 0.619", "1.95 | 6.78 | – | 1.425", "2.25 | 7.83 | – | 2.633"]}, "host_crystal": {"primitive_cell_Å": ["5.0785 5.0785 5.0785", "5.0785 -5.0785 -5.0785", "-5.0785 5.0785 -5.0785"], "supercell_matrix": [[-1, 1, 0], [-1, -1, -2], [-1, -2, -1]], "nearest_image_Å": 14.4, "means_over_directions_in_r²SCAN": {"optical_permittivity": 4.31, "static_permittivity": 10.5, "mean_longitudinal_optical_phonon_meV": 70}, "masses_of_one_band_and_valley_in_HSE06": {"electron": {"density_of_states": 0.22, "harmonic_mean": 0.22}, "hole": {"density_of_states": 5.0, "harmonic_mean": 4.4}}}, "notes_on_the_results": {"notes_with_values_in_HSE06_unless_they_name_another_method": ["O_i–O_i(-1) is never the lowest charge (a negative U), by at least 0.45 eV: 0 and -2 are equal at 2.40 eV from the valence band's edge.", "In the search for starts this pair at -1 lay above its separated parts at every Fermi level, so there it isn't bound, and would last only while they can't move."]}, "run_times": ["HSE06 relaxation and search for lower electronic states in our DFT code, 3 runs (162 atoms): 21 to 43 s each on one H100.", "HSE06 in our DFT code: both charges' relaxations, the points of both curves, and the searches for lower electronic states (162 atoms): 220 s on one H100.", "HSE06 relaxation of the perfect supercell, and band edges in the primitive cell, in our DFT code (160 atoms): 18 s on one H200.", "HSE06 electron–phonon couplings with the band edges in our DFT code (162 atoms): 282 s on one H100.", "DD-r²SCAN in our DFT code: both charges' relaxations, the points of both curves, and the searches for lower electronic states (162 atoms): 322 s on one H100.", "DD-r²SCAN relaxation of the perfect supercell, and band edges in the primitive cell, in our DFT code (160 atoms): 17 s on one H100.", "HISS in our DFT code: both charges' relaxations, the points of both curves, and the searches for lower electronic states (162 atoms): 276 s on one H100.", "HISS relaxation of the perfect supercell, and band edges in the primitive cell, in our DFT code (160 atoms): 38 s on one H200.", "r²SCAN in our DFT code: both charges' relaxations, the points of both curves, and the searches for lower electronic states (162 atoms): 1,182 s on 32 vCPUs (AMD EPYC 9755).", "r²SCAN relaxation of the perfect supercell, and band edges in the primitive cell, in our DFT code (160 atoms): 28 s on 32 vCPUs (AMD EPYC)."]}